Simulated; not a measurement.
{"formula": "NaGaH4", "space_group": "Cmcm", "property": "surface energy and band edges", "of": {"face": "(0 1 0)", "termination": "2 H, with NaGa at 0.92 Å beneath it as cut"}, "method": {"name": "r²SCAN on a slab, with HSE06 for the band edges that are marked so", "program": "dft", "known_error": "In our tests on ten faces, ionisation energies were on average 0.4 eV off in HSE06 and 0.8 in r²SCAN, and up to 1.1 and 1.7 too low (MgO), and seven faces' affinities 0.3 and 0.4 eV off on average, and up to 0.9 and 1.2; the surface energy is untested."}, "notes": ["The cut parts a slightly buckled plane of atoms, and a face that ends in the whole plane can have very different values.", "The cut breaks 16.2 Na–H (2.53 to 2.59 Å) bonds per nm², for the two new faces together.", "The slab is bare and stoichiometric. A learned potential (PET-OMat) chose its cut and starting positions, from which r²SCAN relaxed it, with its middle held. A reconstruction may have been missed.", "The remaining notes are on the crystal's structure and ground state.", "The gap in r²SCAN is typically 20 to 30% too narrow, by our tests."], "caution": "Some of these results are doubtful; see the notes after them.", "structure": {"cell": {"a": 6.988, "b": 6.335, "c": 7.046}, "sites": [["Na", "4c", 0, 0.1545, 0.25], ["Ga", "4c", 0, 0.6572, 0.25], ["H", "8f", 0, 0.1924, 0.5709], ["H", "8g", 0.183, 0.51, 0.25]], "relaxed_in": "r²SCAN", "starting_structure": "a measured one from the Crystallography Open Database", "slab": {"atoms": 72, "thickness_A": 19.0, "surface_cell": {"a": 6.99, "b": 7.05, "gamma": 90.0}}}, "values": {"surface_energy_J_per_m2": 0.13, "ionisation_energy_eV": 6.91, "electron_affinity_eV": 1.58, "ionisation_energy_hse06_eV": 7.37, "electron_affinity_hse06_eV": 1.43, "gap_at_face_eV": 5.33, "tensile_surface_stress_averaged_over_directions_N_per_m": 0.3, "outer_atoms_move_out_from_slab_middle_A": {"H": -0.01}}, "ground_state": {"method": "r²SCAN", "program": "dft", "energy_above_hull_meV_per_atom": 0, "magnetic_order": "none"}, "notes_on_the_results": {"notes": ["The face is weakly bound and r²SCAN lacks long-range dispersion forces, so its surface energy may be too low."]}, "run_times": {"this_property": ["The learned potential PET-OMat, first guess at the structure, which DFT may not use (12 atoms): 7 s on 4 vCPUs (Intel Xeon).", "The learned potential PET-OMat, screening and relaxations of candidate slabs, 3 runs (at most 128 atoms): from 30 s (1 face) to 8.1 min (13 faces) on 16 vCPUs, summing to 9.9 min.", "r²SCAN relaxation in a fixed cell, 6 runs (cell with vacuum, 4 steps): from 8 s (24 atoms, 16 k-points) to 18 s (72 atoms, 9 k-points) on 16 vCPUs (AMD EPYC), summing to 71 s.", "r²SCAN single point, 9 runs: from 6 s (12 atoms, 84 k-points) to 20 s (36 atoms, 12 k-points, cell with vacuum) on 4 vCPUs (AMD EPYC), summing to 1.7 min.", "r²SCAN single point, 3 runs (cell with vacuum): from 7 s (36 atoms, 25 k-points) to 12 s (60 atoms, 12 k-points) on 16 vCPUs (AMD EPYC), summing to 30 s.", "r²SCAN single point with band energies, 3 runs (cell with vacuum): from 14 s (36 atoms, 25 k-points, bands at 24 k-points) to 21 s (60 atoms, 12 k-points, bands at 16 k-points) on 16 vCPUs (AMD EPYC), summing to 55 s.", "r²SCAN single point with band energies, 2 runs (12 atoms, bands at 1 k-point): 5 s (63 k-points) and 6 s (32 k-points) on 4 vCPUs (AMD EPYC).", "HSE06 single point with band energies (12 atoms, 32 k-points, bands at 2 k-points): 9 s on 16 vCPUs (AMD EPYC).", "HSE06 single point, 3 runs (cell with vacuum): from 15 s (24 atoms, 9 k-points) to 31 s (48 atoms, 4 k-points) on 16 vCPUs (AMD EPYC), summing to 63 s.", "Together these used 3.8 vCPU-hours.", "These runs were for 3 cuts of its faces together."]}}